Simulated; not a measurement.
{"step": "cyclo[CCCH2CHCHCCHCH]* → cyclo[CCCH2CHCCCHCH]* + H*", "face": "IrAl(110)", "about": "Part of a network of reactions for the thermal atomic layer deposition of IrAl on itself. The slab was cut from the crystal at rev-vdW-DF2's lattice (a = 3.006 Å), and is 6.5 Å thick, with its lowest 50% of atoms held and Al and Ir outermost. In rev-vdW-DF2 it had the lowest surface energy, by only 1 to 3%, of 8 endings of 5 low-index faces that aren't polar, each in its smallest cell, at chemical potentials midway between those of the film's equilibria with its two neighbouring solids. In rev-vdW-DF2's tests of this slab with Cl, CO and an adatom, a finer k-mesh than the energies' moved an energy of adsorption by up to 0.04 eV (2.2%), a wider cell (where the site was the same) by 0.02 eV (1.0%), and more held layers by 0.08 eV (4.1%), where the percentages are of those energies' mean size.", "method": "Plane-wave PAW DFT in our DFT code. rev-vdW-DF2 made the structures and vibrations, from starts that learned potentials proposed, and r²SCAN+rVV10, optB88-vdW and RPBE are single points on those structures. optB88-vdW is close kin to rev-vdW-DF2, so their agreement shows little, and RPBE has no dispersion, so it binds large fragments too weakly. A star marks what is adsorbed. Each fragment is alone in its cell on a clean face, where a film that grows is crowded and rough. Energies are electronic, with no zero-point energy unless they say so. The slab is Al32Ir32, with its lowest 32 atoms held, in a cell of 1.02 nm² by 22.5 Å, with a dipole correction. Its k-mesh is 2×2 shifted for structures and 3×3 for energies, which are extrapolated from a Gaussian smearing of 0.2 eV. Each energy had a search for lower electronic states. rev-vdW-DF2's also tested for a magnet, and the other methods have spin only where it found one. Wavenumbers are with the slab held still, so by the reduced mass the stretch of a bond to one of its atoms is too low, by up to about half where that atom is much the lighter. Reactants and products are each at their lowest found, and apart, from runs that aren't among those timed here. Atoms count as bonded within 1.22 times the sum of their covalent radii plus 0.1 Å, and hollows of different stacking aren't told apart.", "search": "The learned potential PET-MAD began 18 scans and 40 guesses with the bonds half made, and refined the lowest, which it also tried at 24 other places. Another learned potential climbed from 32 copies of the lowest tops. DFT tried 4 of the lowest paths, and a lower one may exist. Moves between sites and conformers are taken to be faster than the step. One calculator jumped between all these structures, which is the likely cause of any warning on its trajectory's energy.", "known_errors": ["Against 15 barriers of small molecules on Ru, Rh, Ir and NiAl, derived from measurements (three are those of functionals that match molecular beams, one of them RPBE), the mean absolute error was 0.41 eV (46% of the mean size) in rev-vdW-DF2, 0.50 (55%) in r²SCAN+rVV10, 0.35 (39%) in optB88-vdW and 0.16 (18%) in RPBE. On average rev-vdW-DF2 put the 7 from the gas 0.56 eV (77%) too low, the 5 splittings on the surface 0.29 eV (31%) too low and the 3 recombinations 0.28 eV (22%) too high. In rev-vdW-DF2, 29 differences between them of over 0.2 eV (0.87 on average) were 58% off, and 86% had the right sign. So rev-vdW-DF2 missed our pass mark (0.2 eV and 25%, with differences under 50% off and 85% right in sign). RPBE met it. Trends between faces are barely tested. No measured case had a halogen, a precursor or a large ligand, or was on Mo or a silicide.", "A random 162 steps were searched again on PET-MAD alone, about three times as hard and from another seed. In rev-vdW-DF2 its top was over 0.1 eV lower (about 14% of a typical barrier) in 24, and that much higher in 11. Only 10 of the lower ones were converged saddles that lead to the products, and those were at most 0.5 eV lower.", "As a test of the program alone, VASP made r²SCAN+rVV10 single points on the same structures for 1099 steps of smaller fragments without spin. Its barriers differed from our DFT code's by a mean 0.004 eV (0.6% of their mean size), and by at most 0.03."], "outcome": "The top is a saddle that was converged on DFT's forces, with a negative curvature along its mode. DFT relaxations from its two sides gave the structures before and after it. Those could stop at 0.05 eV/Å, so either may be a shelf and no true minimum.", "top_above_the_reactants_eV": {"rev-vdW-DF2": 1.09, "r²SCAN+rVV10": 1.11, "optB88-vdW": 1.12, "RPBE": 1.12, "range": "0.03 eV, 3% of their mean size (0.03 eV without RPBE)"}, "reaction_energy_eV": {"rev-vdW-DF2": -0.27, "r²SCAN+rVV10": -0.42, "optB88-vdW": -0.2, "RPBE": -0.13, "range": "0.29 eV, 114% of their mean size (0.22 eV without RPBE)", "signs": "agree"}, "rates": {"about": "By transition-state theory, at kT/h over the highest in free energy of the top and the two sides, with no tunnelling, diffusion or count of equivalent paths. Where two fragments meet, a constant is per site, and is to be multiplied by both coverages. The adsorbate's atoms vibrate harmonically on a rigid slab, with imaginary modes and those under 50 cm⁻¹ raised to that, which understates the entropy of what is loosely bound.", "°C": [200, 300, 400], "forward": {"rev-vdW-DF2_zero_point_change_to_the_top_eV": -0.14, "rev-vdW-DF2_prefactor_over_the_top_at_300_°C_per_s": "1.8e+13", "log10_rate_constant_per_s": {"rev-vdW-DF2": [3.1, 5.0, 6.3], "r²SCAN+rVV10": [2.9, 4.7, 6.1], "optB88-vdW": [2.8, 4.7, 6.0], "RPBE": [2.8, 4.7, 6.0], "range": [0.3, 0.3, 0.3], "range_without_RPBE": [0.3, 0.3, 0.3]}}, "backward": {"rev-vdW-DF2_zero_point_change_to_the_top_eV": -0.01, "rev-vdW-DF2_prefactor_over_the_top_at_300_°C_per_s": "6.8e+12", "log10_rate_constant_per_s": {"rev-vdW-DF2": [-1.5, 1.0, 2.8], "r²SCAN+rVV10": [-3.4, -0.6, 1.4], "optB88-vdW": [-1.2, 1.3, 3.0], "RPBE": [-0.4, 1.9, 3.5], "range": [3.0, 2.5, 2.1], "range_without_RPBE": [2.2, 1.9, 1.6]}}}, "in_rev-vdW-DF2": {"apart": {"cyclo[CCCH2CHCHCCHCH]*": "C to 1 Al and 1 Ir (×2); C to 1 Ir (×3)", "cyclo[CCCH2CHCCCHCH]*": "C to 2 Al and 1 Ir (×4); C to 1 Ir", "H*": "H to 1 Ir"}, "along_the_path": {"before": {"eV_against_the_top_on_the_structures_mesh": -1.04, "parting_C8–H9_Å": 1.1, "bonded": "C to 1 Al and 1 Ir (×2); C to 1 Ir (×3)"}, "top": {"eV_against_the_top_on_the_structures_mesh": 0.0, "parting_C8–H9_Å": 1.59, "bonded": "C to 1 Al and 1 Ir (×2); C to 1 Ir (×2); H to 1 Ir"}, "after": {"eV_against_the_top_on_the_structures_mesh": -0.35, "parting_C8–H9_Å": 2.37, "bonded": "C to 1 Al and 1 Ir (×3); C to 1 Ir (×2); H to 1 Al and 1 Ir"}}, "at_the_top": {"bonds_to_the_slab_Å": {"C1–Ir(s)": [2.11], "C1–Al(s)": [2.25], "C2–Ir(s)": [2.1], "C2–Al(s)": [2.21], "C8–Ir(s)": [2.2], "H9–Ir(s)": [1.69], "C10–Ir(s)": [2.05]}, "own_bonds_Å": {"C1–C2": 1.38, "C2–C3": 1.51, "C3–C6": 1.52, "C6–C8": 1.4, "C8–C10": 1.37, "C10–C11": 1.47, "C1–C13": 1.47, "C11–C13": 1.36}, "bader_charge_e": -1.11, "bader_charges_e": {"C1": -0.36, "C2": -0.38, "C3": 0.03, "C6": -0.07, "C8": -0.22, "C10": -0.19, "C11": -0.04, "C13": -0.05}, "work_function_eV": {"clean": 5.22, "with_it": 4.3}, "d_band_centre_of_the_bonded_atoms_when_clean_eV": -1.69, "largest_move_of_a_slab_atom_Å": 0.21, "wavenumbers_cm-1": "908i 120 157 195 229 252 276 335 352 388 415 461 486 620 622 643 725 763 804 815 851 903 914 951 968 1043 1110 1129 1162 1219 1320 1338 1399 1436 1509 1531 1742 2879 2982 3043 3054 3061", "structure_Å": "C1 0.00 0.00 1.55; C2 0.77 1.14 1.52; C3 0.66 2.24 2.56; H4 0.43 1.79 3.55; H5 1.61 2.78 2.65; C6 -0.47 3.19 2.25; H7 -0.38 4.23 2.59; C8 -1.73 2.71 1.87; H9 -2.43 4.02 1.33; C10 -2.36 1.50 1.71; C11 -2.17 0.37 2.64; H12 -3.00 0.05 3.28; C13 -1.02 -0.35 2.55; H14 -0.90 -1.28 3.11; Al(s) -0.62 1.25 -0.21; Ir(s) 0.33 -1.17 -0.17; Ir(s) 2.01 1.22 -0.18; Ir(s) -1.50 3.76 -0.05; Ir(s) -3.20 1.33 -0.14"}}, "run_times": ["a search for a fragment's poses with the learned potential PET-MAD (78 atoms): 463 s on 16 vCPUs (Intel Xeon).", "a search for a step's saddles with the learned potential PET-MAD (78 atoms): 314 s on 16 vCPUs (AMD EPYC).", "rev-vdW-DF2 search for a saddle and its ends in our DFT code, with the learned potential PET-MAD choosing the steps, 2 runs (78 atoms): 234 to 719 s each on 16 vCPUs (AMD EPYC).", "rev-vdW-DF2 relaxation of a slab in our DFT code (64 atoms): 18 s on 16 vCPUs (AMD EPYC).", "rev-vdW-DF2 single point on a slab in our DFT code, with a search for lower electronic states, 3 runs (64 to 78 atoms): 18 to 472 s each on 16 vCPUs (AMD EPYC, Intel Xeon).", "r²SCAN+rVV10 single point on a slab in our DFT code, with a search for lower electronic states, 2 runs (64 to 78 atoms): 67 to 135 s each on 16 vCPUs (AMD EPYC, Intel Xeon).", "optB88-vdW single point on a slab in our DFT code, with a search for lower electronic states, 2 runs (64 to 78 atoms): 24 to 71 s each on 16 vCPUs (AMD EPYC, Intel Xeon).", "RPBE single point on a slab in our DFT code, with a search for lower electronic states, 2 runs (64 to 78 atoms): 18 to 77 s each on 16 vCPUs (AMD EPYC, Intel Xeon).", "searches for saddles and their ends with a learned potential, and not DFT (78 atoms): 14 s on one shared H100.", "rev-vdW-DF2 force constants of an adsorbate by finite differences in our DFT code, 3 runs (78 atoms): 293 to 758 s each on 16 vCPUs (AMD EPYC, Intel Xeon)."]}